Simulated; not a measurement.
{"formula": "Cu2MoO5", "space_group": "C2/m", "property": "surface energy and band edges", "of": {"face": "(1 0 -1)", "termination": "O, with O at 0.99 Å beneath it as cut"}, "method": {"name": "r²SCAN on a slab, with HSE06 for the band edges that are marked so", "program": "dft", "known_error": "Magnets with a gap are untested, and on ten faces of other crystals ionisation energies were on average 0.8 eV too low in r²SCAN and 0.4 eV off in HSE06, and up to 1.7 and 1.1 too low."}, "notes": ["Those differ slightly, which adds to the error of any difference between the runs, and can by itself fail a check.", "The slab was started in the crystal's magnetic order, and no other was tried at the face.", "The band edges are the crystal's own, and leave out the face's states in the gap.", "The moments are sizes, for each element's outermost atoms, however deep those lie. Each is within a sphere whose radius is about 0.4 of its atom's shortest bond, so a change in that bond at the face changes the value by that alone.", "The cut isn't flat, but goes round some atoms.", "The cut breaks 10.6 Cu–O (1.97 to 2.44 Å) bonds per nm², for the two new faces together.", "The slab's atoms weren't shaken in DFT, so any distortion that orders the orbitals at the face may have been missed. In our tests with a U on six faces whose ions have a choice of orbitals, shaking lowered two surface energies, by 12 and 23%.", "The slab is bare and stoichiometric. A learned potential (PET-OMat) chose its cut and starting positions, from which r²SCAN relaxed it, with its middle held. A reconstruction may have been missed.", "The remaining notes are on the crystal's structure and ground state.", "r²SCAN can choose the wrong magnetic order, or give one to a crystal that really has none."], "caution": "The crystal's structure or ground state is in some doubt; see the notes after the results.", "structure": {"cell": {"a": 9.504, "b": 6.497, "c": 8.074, "beta": 121.23}, "sites": [["Cu", "4e", 0.25, 0.25, 0], ["Cu", "4i", 0.0578, 0, 0.1992], ["Mo", "4i", 0.4089, 0, 0.69], ["O", "4i", 0.1548, 0, 0.0345], ["O", "4i", 0.2584, 0, 0.4409], ["O", "4i", 0.319, 0, 0.8304], ["O", "8j", 0.0361, 0.2748, 0.7523]], "relaxed_in": "r²SCAN", "starting_structure": "a calculated one from the Open Quantum Materials Database", "slab": {"atoms": 96, "thickness_A": 22.6, "surface_cell": {"a": 6.5, "b": 8.71, "gamma": 90.0}}}, "values": {"surface_energy_J_per_m2": 0.27, "ionisation_energy_eV": 6.8, "electron_affinity_eV": 5.8, "ionisation_energy_hse06_eV": 7.91, "electron_affinity_hse06_eV": 4.84, "gap_at_face_eV": 0.86, "filled_surface_states_above_valence_top_eV": 0.14, "tensile_surface_stress_averaged_over_directions_N_per_m": 0.0, "outer_atoms_move_out_from_slab_middle_A": {"O": 0.02}, "moment_within_spheres_of_topmost_atoms_μB": {"Cu": 0.61}, "their_moment_within_spheres_in_the_crystal_μB": {"Cu": 0.63}}, "ground_state": {"method": "r²SCAN", "program": "dft", "energy_above_hull_meV_per_atom": 31, "magnetic_order": "antiferromagnetic"}, "notes_on_the_results": {"notes": ["The remaining notes are on the crystal's structure and ground state.", "In its magnetic order, a distortion shifts atoms by up to 0.02 Å, which is averaged out in the structure that is given.", "Without a U, the gap in r²SCAN of a compound with moments on an open d shell can be several times too narrow."]}, "run_times": {"this_property": ["The learned potential PET-OMat, first guess at the structure, which DFT may not use (32 atoms): 15 s on 4 vCPUs (AMD EPYC).", "The learned potential PET-OMat, screening and relaxations of candidate slabs, 4 runs: from 2.2 min (at most 96 atoms, 1 face) to 13 min (at most 195 atoms, 6 faces) on 16 vCPUs (AMD EPYC), summing to 32 min.", "r²SCAN relaxation in a fixed cell, 6 runs (spin-polarised, cell with vacuum): from 82 s (64 atoms, 6 k-points, 7 steps) to 14 min (160 atoms, 9 k-points, 7 steps) on 16 vCPUs (AMD EPYC), summing to 33 min.", "r²SCAN single point, 15 runs (spin-polarised): from 18 s (32 atoms, 30 k-points) to 9.8 min (160 atoms, 12 k-points, cell with vacuum) on 16 vCPUs (AMD EPYC), summing to 41 min.", "r²SCAN single point, 2 runs (160 atoms, 42 k-points, spin-polarised, cell with vacuum): 36 to 37 min each on 32 vCPUs (Intel Xeon).", "r²SCAN single point with band energies, 4 runs (spin-polarised): from 18 s (32 atoms, 24 k-points, bands at 1 k-point) to 16 min (160 atoms, 12 k-points, bands at 17 k-points, cell with vacuum) on 16 vCPUs (AMD EPYC), summing to 31 min.", "HSE06 single point with band energies (32 atoms, 24 k-points, bands at 3 k-points, spin-polarised): 77 s on 32 vCPUs (AMD EPYC).", "HSE06 single point (64 atoms, 6 k-points, spin-polarised, cell with vacuum): 69 min on 32 vCPUs (AMD EPYC).", "HSE06 single point, with its SCF unconverged (96 atoms, 4 k-points, spin-polarised, cell with vacuum): 41 min on 32 vCPUs (Intel Xeon).", "HSE06 single point, out of memory (96 atoms, 4 k-points, spin-polarised, cell with vacuum): 65 s on 16 vCPUs (AMD EPYC).", "r²SCAN single point, with its SCF unconverged (160 atoms, 6 k-points, spin-polarised, cell with vacuum): 83 min on 16 vCPUs (AMD EPYC).", "r²SCAN single point (160 atoms, 6 k-points, spin-polarised, cell with vacuum): 3.0 h on 32 vCPUs (Intel Xeon).", "HSE06 single point, unfinished (64 atoms, 6 k-points, spin-polarised, cell with vacuum): 6.0 h on 16 vCPUs (AMD EPYC).", "Together these used 349 vCPU-hours.", "These runs were for 4 cuts of its faces together."]}}